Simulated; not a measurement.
{"formula": "Rb3MgCl5", "space_group": "I4/mcm", "property": "electric field gradients and quadrupole couplings", "method": {"name": "r²SCAN+rVV10", "program": "dft", "known_error": "In our tests on 74 crystals, 83 quadrupole couplings of various elements lay typically 10% from the measured ones, and within 25% four times in five, though small ones can be far off."}, "notes": ["The gradients are for atoms at rest. Vzz is the tensor's principal value of largest size. A coupling is the size of eQVzz/h, for the isotope's tabulated quadrupole moment Q (Stone, IAEA, INDC(NDS)-0833, 2021). A site's number counts its element's sites in the structure's order.", "The remaining notes are on the crystal's structure and ground state.", "The gap of a halide in r²SCAN+rVV10 is typically 25 to 35% too narrow, by our tests."], "values": {"sites": {"Rb1": {"Vzz_1e21_V_per_m2": -1.41, "asymmetry": 0.0, "isotope": "87Rb", "quadrupole_coupling_size_MHz": 4.55, "highest_NQR_line_MHz": 2.27}, "Rb2": {"Vzz_1e21_V_per_m2": -4.23, "asymmetry": 0.15, "isotope": "87Rb", "quadrupole_coupling_size_MHz": 13.7, "highest_NQR_line_MHz": 6.85}, "Mg": {"Vzz_1e21_V_per_m2": -0.47, "asymmetry": 0.0, "isotope": "25Mg", "quadrupole_coupling_size_MHz": 2.24, "highest_NQR_line_MHz": 0.672}, "Cl1": {"Vzz_1e21_V_per_m2": 0.76, "asymmetry": 0.0, "Vzz_axis": "along c (towards a neighbouring Rb)", "isotope": "35Cl", "quadrupole_coupling_size_MHz": 1.51, "highest_NQR_line_MHz": 0.753}, "Cl2": {"Vzz_1e21_V_per_m2": 4.33, "asymmetry": 0.1, "Vzz_axis": "towards a neighbouring Mg", "isotope": "35Cl", "quadrupole_coupling_size_MHz": 8.56, "highest_NQR_line_MHz": 4.29}}}, "structure": {"cell": {"a": 8.63, "c": 14.451}, "sites": [["Rb", "4a", 0, 0, 0.25], ["Rb", "8h", 0.1586, 0.6586, 0], ["Mg", "4b", 0, 0.5, 0.25], ["Cl", "4c", 0, 0, 0], ["Cl", "16l", 0.1498, 0.6498, 0.3482]], "relaxed_in": "r²SCAN+rVV10", "starting_structure": "a calculated one from the Alexandria database"}, "ground_state": {"method": "r²SCAN+rVV10", "program": "dft", "energy_above_hull_meV_per_atom": 21, "magnetic_order": "none"}, "notes_on_the_results": {"notes": ["By Löwdin's projections, Cl1's p orbital along the axis of Vzz holds 1.94 electrons, and the two across it 1.94 each on average; Cl2's p orbital along the axis of Vzz holds 1.88 electrons, and the two across it 1.95 each on average. These counts move charge from anions to cations, so they compare only between sites with like neighbours, and to about 0.03 electron. In our tests an imbalance of under 0.2 electron followed the gradient poorly."]}, "run_times": {"this_property": ["r²SCAN+rVV10 single point with electric field gradients (18 atoms, 75 k-points): 31 s on 4 vCPUs (Intel Xeon).", "r²SCAN+rVV10 single point (18 atoms, 75 k-points): 35 s on 4 vCPUs (Intel Xeon).", "Together these used 4.4 vCPU-minutes."]}}